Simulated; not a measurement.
{"formula": "KVO2F2", "space_group": "P2_1/m", "property": "electric field gradients and quadrupole couplings", "method": {"name": "r²SCAN", "program": "dft", "known_error": "In our tests on 74 crystals, 83 quadrupole couplings of various elements lay typically 10% from the measured ones, and within 25% four times in five, though small ones can be far off."}, "notes": ["The gradients are for atoms at rest. Vzz is the tensor's principal value of largest size. A coupling is the size of eQVzz/h, for the isotope's tabulated quadrupole moment Q (Stone, IAEA, INDC(NDS)-0833, 2021). A site's number counts its element's sites in the structure's order.", "The remaining notes are on the crystal's structure and ground state.", "In our tests on thirteen oxides of pentavalent V, the gap in r²SCAN was from 13% narrower than the measured one to 30% wider, and more often wider."], "caution": "Some of these results are doubtful; see the notes after them.", "structure": {"cell": {"a": 6.717, "b": 3.549, "c": 7.78, "beta": 106.15}, "sites": [["K", "2e", 0.1102, 0.25, 0.2573], ["V", "2e", 0.3683, 0.25, 0.8183], ["O", "2e", 0.207, 0.25, 0.6238], ["O", "2e", 0.5895, 0.25, 0.1207], ["F", "2e", 0.1591, 0.25, 0.9365], ["F", "2e", 0.6107, 0.25, 0.7512]], "relaxed_in": "r²SCAN", "starting_structure": "a calculated one, made by putting other elements into a structure from the Materials Project or the Crystallography Open Database and relaxing it with the learned potential PET-OMat"}, "values": {"sites": {"K": {"Vzz_1e21_V_per_m2": 1.62, "asymmetry": 0.48, "isotope": "39K", "quadrupole_coupling_size_MHz": 2.36, "highest_NQR_line_MHz": 1.23}, "V": {"Vzz_1e21_V_per_m2": -3.75, "asymmetry": 0.88, "Vzz_axis": "along b", "isotope": "51V", "quadrupole_coupling_size_MHz": 4.72, "highest_NQR_line_MHz": 0.927}, "O1": {"Vzz_1e21_V_per_m2": -1.14, "asymmetry": 0.54, "isotope": "17O", "quadrupole_coupling_size_MHz": 0.708, "highest_NQR_line_MHz": 0.202}, "O2": {"Vzz_1e21_V_per_m2": 4.75, "asymmetry": 0.54, "isotope": "17O", "quadrupole_coupling_size_MHz": 2.94, "highest_NQR_line_MHz": 0.84}, "F1": {"Vzz_1e21_V_per_m2": 8.47, "asymmetry": 0.03}, "F2": {"Vzz_1e21_V_per_m2": 8.41, "asymmetry": 0.09}}}, "ground_state": {"method": "r²SCAN", "program": "dft", "energy_above_hull_meV_per_atom": 21, "magnetic_order": "none"}, "notes_on_the_results": {"notes": ["By Löwdin's projections, V's d orbitals hold 3.13 electrons, and dxy + dx²−y² − (dxz + dyz)/2 − dz² is +0.03, with z along the axis of Vzz. These counts move charge from anions to cations, so they compare only between sites with like neighbours, and to about 0.03 electron. A positive imbalance makes Vzz more positive, but uneven p orbitals, which aren't counted, often outweigh it.", "Where the asymmetry is near 1, Vzz's sign and axis say little.", "The remaining notes are on the crystal's structure and ground state.", "The crystal lies 21 meV per atom above another structure of this formula, one from our own calculations in space group P2_1."]}, "run_times": {"this_property": ["r²SCAN single point with electric field gradients (12 atoms, 210 k-points): 19 s on 4 vCPUs (Intel Xeon).", "r²SCAN single point (12 atoms, 210 k-points): 55 s on 4 vCPUs (Intel Xeon).", "Together these used 4.9 vCPU-minutes."]}}